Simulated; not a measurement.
{"formula": "CsPb2MnBr8", "space_group": "P-1", "property": "magnetic ordering temperature, exchange couplings and magnons", "method": {"name": "r²SCAN linear response, with a classical Monte Carlo", "program": "The DFT code and UppASD 6.0.2"}, "notes": ["These values belong to the calculated collinear order, which may well not be the real one, and another order would have others.", "The spins are turned slightly, with all the electrons free to relax, and the energy is mapped on E = −Σ J e·e over pairs of unit vectors, so a positive J favours parallel spins.", "The response leaves out the U with which the crystal was relaxed.", "The Curie–Weiss temperature is much rougher than an ordering temperature, and can have the wrong sign where couplings compete.", "A coupling's neighbours are the number of such pairs that an atom of its first site has, on average.", "The values leave out spin–orbit coupling.", "The remaining notes are on the crystal's structure and ground state.", "r²SCAN+U+rVV10 can choose the wrong magnetic order, or give one to a crystal that really has none."], "caution": "Some of these results are doubtful; see the notes after them.", "structure": {"cell": {"a": 7.012, "b": 7.069, "c": 8.407, "alpha": 72.07, "beta": 87.49, "gamma": 87.43}, "sites": [["Cs", "1a", 0, 0, 0], ["Pb", "2i", 0.4566, 0.5151, 0.7378], ["Mn", "1g", 0, 0.5, 0.5], ["Br", "2i", 0.0238, 0.5497, 0.7938], ["Br", "2i", 0.2626, 0.2226, 0.578], ["Br", "2i", 0.2482, 0.766, 0.3874], ["Br", "2i", 0.4863, 0.2154, 0.0625]], "relaxed_in": "r²SCAN+U+rVV10 (U = 1.7 eV on Mn)", "starting_structure": "a calculated one from the Alexandria database"}, "values": {"curie_temperature_K": 167, "mean_field_temperature_K": 310, "curie_weiss_temperature_K": 310, "model_keeps_the_order": true, "magnon_bandwidth_meV": 80, "spin_wave_stiffness_meV_Å2": 162, "exchange_stiffness_pJ_per_m": 0.66, "mean_spins_with_what_they_induce_μB": {"Mn": 4.0}, "chief_couplings": [{"pair": "Mn–Mn", "distance_Å": 7.01, "neighbours": 2, "J_meV": 18.9}, {"pair": "Mn–Mn", "distance_Å": 7.07, "neighbours": 2, "J_meV": 0.37}, {"pair": "Mn–Mn", "distance_Å": 8.41, "neighbours": 2, "J_meV": 20.6}]}, "ground_state": {"method": "r²SCAN+U+rVV10", "program": "dft", "energy_above_hull_meV_per_atom": 46, "magnetic_order": "ferromagnetic", "kind_of_order_is_decided_in_this_method": false}, "notes_on_the_results": {"notes": ["An oxide or a halide without a gap is often a false metal, whose couplings can be far from the real crystal's.", "In this calculation it is a metal.", "All of one atom's couplings add up to: Mn +80.2 meV. The model fades them out between 12 and 24 Å, and each sum is of the faded ones, though the chief couplings are given whole.", "In the model this order is stable against every small turn, so no spiral, canting or other order lies lower.", "The magnons are from linear spin-wave theory without anisotropy. Their stiffness is the geometric mean of three principal values that run from 12 to 740 meV Å². The higher magnons would be broadened by the electrons' spin flips.", "The response is on a k-mesh of 245 points, with a smearing of 0.1 eV.", "A metal's distant couplings converge slowly. In our test on 142 metals of up to 16 atoms, by the force theorem, a k-mesh 1.5 times as fine, with the couplings faded out by 36 Å, changed the mean-field temperature by a median 1%. It changed those stiffnesses and magnon speeds that we would give as values by a median 3%, and one in ten by over 14%, and it reversed the order's stability against small turns in 9 of the metals.", "The remaining notes are on the crystal's structure and ground state.", "The magnetic order is undecided, since the lowest states are too close to rank with confidence.", "The ground state's Fermi level lies about 0.4 eV below a gap of about 2.7 eV, with 1 hole between them for every 12 atoms.", "The crystal comes out as a metal with its U, which suits insulators: a U favours moments, and an order of charges or orbitals that would open a gap can be missed."]}, "run_times": {"this_property": ["r²SCAN single point (12 atoms, 48 k-points, spin-polarised, light settings): 23 s on 16 vCPUs (Intel Xeon).", "r²SCAN single point with exchange couplings (12 atoms, 245 k-points, spin-polarised): 11 min on 8 vCPUs (Intel Xeon).", "UppASD, classical Heisenberg Monte Carlo temperature scan with the model's ground state and spin waves (1 spin and 73 couplings per cell, supercells of some thousands of spins): 95 s on 2 vCPUs (AMD EPYC).", "Together these used 95 vCPU-minutes."]}}